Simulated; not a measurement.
{"material": "amorphous SiO₂/largely crystalline HfO₂ with an oxide layer of 75% Al and 25% Ba", "family": "dipole layers between amorphous silica and largely crystalline hafnia", "design": {"dopant": "Ba", "codopant": "Al", "share": 75}, "added_cations_1e14_per_cm2": {"Al": 5.44, "Ba": 1.81}, "method": "Learned potentials made this structure. NEP89 quenched the two films, and PET-MAD relaxed them, and then, with every mass set to 25 u, melted the middle of the stack at 5000 K, held it at 3200 K for 4.5 ps, cooled it to 1400 K in 9 ps and then to 100 K, and relaxed it. r²SCAN at 500 eV (PAW, Γ point, dipole correction) then relaxed it for up to 12 steps, towards 0.12 eV/Å. Atoms tagged 0 stayed where the potentials put them, and those tagged 2 moved as one body. The undoped stacks' and crystalline oxides' values were calculated beforehand in the DFT code, with the same PAW files. A threshold shift is the vacuum step of a blank, which is the same stack with a layer of HfO₂, less this stack's.", "check_against_measurements": "This method missed its check: for six elements, differences between mean shifts were 0.32 V off, where 0.25 was allowed and predicting no change gives 0.44. That supports a large change's direction, and not its size. The other quantities are unchecked. Measured with Al alone, in other stacks: +40 mV for each 10¹⁴/cm² (Suarez-Segovia et al., IEEE Electron Device Letters), and +0.12 V for 0.56 nm of its oxide (Zheng et al., IEEE Transactions on Electron Devices, 2022). No measured shift was compared for Ba.", "limits": "There is no silicon channel, gate metal or fixed charge, and the layer was put at the interface by hand. The potentials have no explicit long-range electrostatics. PET-MAD's energies favour large dipoles more than r²SCAN's do, so it probably exaggerates differences between layers. The slab's free faces can set its gap. The melt's height is fixed by an assumed volume for each oxide, which the added thickness mostly repeats.", "note": "This is one small glass. Its step scatters from glass to glass by 0.6 to 1.2 V, depending on the layer, so only the mean of many is a prediction. A state's shares are as the DFT code divides it among the atoms, and another division would give other shares.", "zero_of_the_shifts": "The blank only adds HfO₂ to HfO₂, which should shift nothing, yet its vacuum step lies 0.26 ± 0.05 V from that of the stack with no layer, for an unknown cause. So the zero of these shifts is unsure by about that much, and those from the blank were mostly more negative than the measured ones.", "threshold_shift_of_all_cells_V": {"mean": -0.43, "standard_error": 0.08, "cells": 127, "mean_from_the_stack_with_no_layer": -0.165}, "r2SCAN": {"vacuum_step_hafnia_less_silica_eV": -0.855, "slab_gap_eV": 4.045, "highest_filled_state_shares": {"O": 0.94, "Si": 0.04, "Hf": 0.0, "Al": 0.0, "Ba": 0.02}, "lowest_empty_state_shares": {"O": 0.49, "Si": 0.0, "Hf": 0.5, "Al": 0.0, "Ba": 0.0}, "threshold_shift_V": -0.236, "largest_force_left_eV_per_angstrom": 0.07, "dopants": {"Al": {"effective_coordination_number": 4.23, "oxygen_bond_angstrom": 1.794, "share_of_its_oxygens_on_Si": 0.35, "share_of_its_oxygens_on_Hf": 0.6}, "Ba": {"effective_coordination_number": 5.53, "oxygen_bond_angstrom": 2.727, "share_of_its_oxygens_on_Si": 0.64, "share_of_its_oxygens_on_Hf": 0.29}}, "Si_O_Si_bridges": 42, "oxygens_on_one_Si": 12, "O_O_bonds": 0}, "structure_from_the_learned_potentials": {"cell_angstrom": [10.5, 10.5, 29.0], "elements": "O O O Si O O Si Si O O O O O O Si O O Si Si O O O Si O O Si Si Si Si O O O Si Si O O O O O O O O O Si O Si O O O O O O Si Si Si O Si O Si O Si O O Si O Si Si O O O O O O O Hf Hf O O O Hf O O O Hf O Hf Hf O O O O Hf O Hf O O Hf O Hf O Hf O O Hf O Hf O O O O O O Hf O O O O Hf Hf Hf O O O O O Hf O Hf O O O Hf Hf Hf O O Hf O Hf O O O O O O Al Al O Ba Al Al O O Ba O O Al O O O O O Al", "tags": "0101010001001100011110011111000000101000011100110011001110000000111100112121111221111222211111112111122221221222211122112221111212112112212211211111111111111111111", "positions_angstrom": [[1.491, 1.993, 8.945], [2.03, 4.337, 10.172], [9.067, 2.102, 5.439], [4.745, 10.21, 13.063], [9.126, 8.83, 7.597], [5.104, 3.856, 12.463], [10.117, 4.784, 8.321], [3.852, 3.66, 6.608], [1.049, 8.034, 7.664], [5.217, 8.634, 10.103], [8.272, 7.332, 5.597], [5.706, 0.946, 8.166], [7.305, 2.124, 9.844], [0.24, 10.175, 9.082], [5.2, 6.271, 7.223], [8.322, 10.027, 5.402], [3.523, 3.583, 8.168], [1.017, 0.774, 9.946], [3.947, 2.727, 12.355], [2.746, 3.038, 13.37], [9.457, 7.222, 12.694], [2.605, 4.09, 5.696], [10.39, 8.672, 8.6], [2.306, 0.02, 10.603], [0.967, 6.207, 11.611], [10.354, 2.24, 12.521], [6.544, 9.073, 10.895], [0.745, 4.742, 11.009], [1.323, 4.971, 6.071], [8.034, 4.657, 5.793], [4.728, 7.453, 6.217], [4.507, 6.543, 8.67], [7.152, 0.854, 8.917], [3.943, 8.838, 6.513], [2.807, 7.909, 10.388], [4.949, 4.838, 6.518], [9.989, 4.764, 9.925], [9.481, 3.463, 7.617], [6.614, 1.457, 5.72], [8.233, 0.871, 7.698], [0.058, 4.29, 5.331], [7.353, 9.979, 9.825], [4.602, 1.328, 12.987], [4.023, 7.957, 9.317], [1.112, 4.947, 7.699], [1.286, 8.006, 6.051], [0.156, 1.377, 11.176], [3.592, 2.49, 10.744], [4.82, 10.1, 6.086], [6.773, 6.34, 7.484], [0.29, 3.795, 12.206], [10.098, 7.81, 9.97], [9.26, 3.594, 6.0], [5.319, 1.043, 6.576], [2.709, 3.045, 9.466], [3.493, 9.317, 12.586], [0.862, 9.862, 16.183], [9.29, 6.03, 7.682], [9.034, 8.709, 5.972], [0.013, 8.662, 5.323], [8.076, 6.075, 6.6], [2.578, 8.879, 5.663], [1.52, 6.485, 5.574], [8.101, 0.973, 6.076], [7.241, 7.781, 11.516], [2.42, 9.125, 11.402], [0.014, 7.534, 11.524], [0.989, 8.727, 12.056], [3.565, 8.89, 8.092], [4.25, 2.17, 6.18], [6.072, 9.917, 12.217], [8.748, 2.361, 12.75], [6.89, 5.495, 22.971], [0.459, 6.021, 18.021], [4.178, 5.732, 23.07], [4.551, 10.212, 19.27], [1.374, 4.299, 15.773], [4.065, 1.588, 19.313], [0.336, 9.074, 17.57], [4.295, 1.83, 23.11], [8.202, 0.381, 23.112], [3.468, 8.91, 18.18], [0.538, 1.737, 13.883], [9.091, 9.172, 18.88], [4.037, 2.264, 15.696], [6.96, 7.423, 22.284], [1.396, 3.688, 21.501], [5.257, 7.445, 23.503], [10.476, 3.613, 23.09], [10.232, 9.455, 15.091], [1.404, 3.644, 19.425], [7.961, 4.316, 16.599], [7.677, 8.216, 14.634], [0.78, 1.701, 18.634], [8.217, 1.578, 20.826], [8.838, 4.067, 18.392], [9.553, 9.203, 22.906], [2.31, 2.624, 17.422], [1.955, 4.692, 17.681], [6.636, 3.571, 19.639], [7.637, 1.992, 18.959], [8.019, 8.181, 23.677], [8.305, 6.305, 21.139], [9.168, 5.232, 22.664], [5.686, 2.079, 21.677], [5.726, 1.23, 15.499], [2.709, 2.239, 22.028], [4.889, 5.519, 21.256], [2.318, 6.814, 20.04], [2.324, 5.145, 22.507], [2.973, 0.122, 23.27], [8.478, 9.136, 21.195], [6.38, 4.001, 21.522], [4.476, 5.28, 14.988], [3.464, 9.808, 20.937], [2.733, 6.553, 17.022], [10.252, 6.892, 23.15], [4.168, 9.059, 22.74], [7.247, 7.382, 16.575], [1.936, 2.513, 15.17], [4.626, 3.78, 23.585], [5.486, 0.14, 23.23], [8.013, 3.419, 22.569], [8.747, 6.063, 16.117], [10.364, 7.81, 19.671], [9.37, 5.963, 19.318], [0.314, 1.925, 20.914], [9.38, 1.924, 22.447], [8.06, 7.363, 18.558], [0.201, 0.475, 23.057], [7.007, 5.668, 13.451], [4.379, 2.684, 17.741], [6.822, 0.239, 21.604], [1.787, 7.744, 18.451], [6.445, 2.324, 17.228], [2.872, 7.473, 22.966], [1.682, 0.343, 21.536], [9.369, 0.874, 18.54], [1.288, 6.95, 21.758], [5.793, 8.894, 21.337], [1.553, 0.198, 19.475], [0.003, 5.256, 21.018], [0.83, 8.919, 21.873], [6.579, 0.224, 19.437], [6.625, 3.137, 14.713], [7.72, 7.22, 13.111], [8.233, 2.319, 14.397], [6.332, 5.562, 16.922], [0.639, 6.604, 14.816], [4.537, 5.985, 16.573], [8.506, 9.662, 15.289], [4.935, 0.147, 17.099], [8.099, 9.285, 16.996], [7.324, 4.153, 10.954], [7.69, 0.683, 14.898], [9.136, 3.116, 15.619], [4.057, 9.185, 16.397], [2.325, 9.249, 15.797], [4.918, 9.976, 14.675], [4.023, 4.613, 17.826], [0.93, 0.948, 16.508], [5.173, 7.756, 16.438], [5.699, 4.609, 13.98]]}, "structure_after_r2SCAN": {"cell_angstrom": [10.5, 10.5, 29.0], "elements": "O O O Si O O Si Si O O O O O O Si O O Si Si O O O Si O O Si Si Si Si O O O Si Si O O O O O O O O O Si O Si O O O O O O Si Si Si O Si O Si O Si O O Si O Si Si O O O O O O O Hf Hf O O O Hf O O O Hf O Hf Hf O O O O Hf O Hf O O Hf O Hf O Hf O O Hf O Hf O O O O O O Hf O O O O Hf Hf Hf O O O O O Hf O Hf O O O Hf Hf Hf O O Hf O Hf O O O O O O Al Al O Ba Al Al O O Ba O O Al O O O O O Al", "tags": "0101010001001100011110011111000000101000011100110011001110000000111100112121111221111222211111112111122221221222211122112221111212112112212211211111111111111111111", "positions_angstrom": [[1.491, 1.993, 8.945], [2.085, 4.298, 10.196], [9.067, 2.102, 5.439], [4.804, 10.214, 12.941], [9.126, 8.83, 7.597], [5.073, 3.906, 12.279], [10.117, 4.784, 8.321], [3.852, 3.66, 6.608], [1.049, 8.034, 7.664], [5.208, 8.64, 10.068], [8.272, 7.332, 5.597], [5.706, 0.946, 8.166], [7.289, 2.116, 9.849], [0.212, 10.184, 9.048], [5.2, 6.271, 7.223], [8.322, 10.027, 5.402], [3.523, 3.583, 8.168], [0.979, 0.782, 9.912], [4.003, 2.7, 12.206], [2.741, 2.931, 13.146], [9.458, 7.193, 12.615], [2.605, 4.09, 5.696], [10.39, 8.672, 8.6], [2.26, 0.027, 10.564], [1.022, 6.228, 11.563], [10.307, 2.289, 12.421], [6.576, 9.034, 10.8], [0.794, 4.753, 10.995], [1.323, 4.971, 6.071], [8.034, 4.657, 5.793], [4.728, 7.453, 6.217], [4.507, 6.543, 8.67], [7.152, 0.854, 8.917], [3.943, 8.838, 6.513], [2.79, 7.913, 10.363], [4.949, 4.838, 6.518], [10.032, 4.772, 9.918], [9.481, 3.463, 7.617], [6.614, 1.457, 5.72], [8.233, 0.871, 7.698], [0.058, 4.29, 5.331], [7.376, 9.954, 9.751], [4.757, 1.353, 12.877], [4.012, 7.953, 9.308], [1.112, 4.947, 7.699], [1.286, 8.006, 6.051], [0.084, 1.412, 11.086], [3.675, 2.391, 10.616], [4.82, 10.1, 6.086], [6.773, 6.34, 7.484], [0.311, 3.834, 12.188], [10.108, 7.801, 9.946], [9.26, 3.594, 6.0], [5.319, 1.043, 6.576], [2.722, 3.011, 9.445], [3.522, 9.37, 12.483], [0.804, 9.984, 15.894], [9.29, 6.03, 7.682], [9.034, 8.709, 5.972], [0.013, 8.662, 5.323], [8.076, 6.075, 6.6], [2.578, 8.879, 5.663], [1.52, 6.485, 5.574], [8.101, 0.973, 6.076], [7.291, 7.72, 11.333], [2.404, 9.142, 11.361], [0.038, 7.528, 11.487], [0.992, 8.729, 12.043], [3.565, 8.89, 8.092], [4.25, 2.17, 6.18], [6.138, 9.848, 12.145], [8.703, 2.476, 12.57], [6.839, 5.674, 22.648], [0.416, 6.164, 17.689], [4.127, 5.911, 22.748], [4.516, 10.325, 18.992], [1.35, 4.388, 15.511], [3.996, 1.694, 19.084], [0.27, 9.171, 17.252], [4.244, 2.009, 22.787], [8.151, 0.56, 22.79], [3.41, 9.025, 17.914], [0.481, 1.746, 13.757], [9.055, 9.328, 18.578], [4.0, 2.408, 15.468], [6.909, 7.602, 21.962], [1.345, 3.867, 21.179], [5.206, 7.624, 23.181], [10.425, 3.792, 22.767], [10.166, 9.609, 14.8], [1.346, 3.812, 19.124], [7.913, 4.458, 16.336], [7.617, 8.314, 14.397], [0.714, 1.845, 18.352], [8.165, 1.765, 20.512], [8.778, 4.202, 18.141], [9.502, 9.382, 22.583], [2.292, 2.739, 17.187], [1.927, 4.823, 17.408], [6.506, 3.694, 19.304], [7.599, 2.147, 18.649], [7.968, 8.36, 23.354], [8.254, 6.484, 20.817], [9.118, 5.411, 22.342], [5.634, 2.258, 21.354], [5.653, 1.351, 15.262], [2.658, 2.418, 21.706], [4.838, 5.698, 20.933], [2.272, 6.907, 19.726], [2.273, 5.324, 22.185], [2.922, 0.3, 22.947], [8.426, 9.315, 20.873], [6.329, 4.18, 21.2], [4.393, 5.423, 14.725], [3.374, 9.93, 20.625], [2.696, 6.683, 16.742], [10.201, 7.071, 22.828], [4.117, 9.238, 22.417], [7.187, 7.514, 16.338], [1.908, 2.583, 14.979], [4.575, 3.959, 23.262], [5.435, 0.319, 22.908], [7.962, 3.598, 22.246], [8.702, 6.202, 15.884], [10.334, 7.945, 19.381], [9.336, 6.12, 19.011], [0.261, 2.097, 20.585], [9.329, 2.103, 22.124], [8.011, 7.526, 18.285], [0.15, 0.654, 22.735], [6.975, 5.705, 13.277], [4.354, 2.808, 17.536], [6.771, 0.418, 21.282], [1.734, 7.875, 18.167], [6.387, 2.428, 16.952], [2.82, 7.652, 22.643], [1.631, 0.522, 21.214], [9.318, 1.003, 18.234], [1.237, 7.129, 21.436], [5.742, 9.073, 21.014], [1.46, 0.317, 19.159], [-0.056, 5.421, 20.697], [0.779, 9.098, 21.55], [6.535, 0.395, 19.133], [6.562, 3.254, 14.499], [7.721, 7.234, 12.963], [8.147, 2.425, 14.194], [6.28, 5.671, 16.634], [0.648, 6.747, 14.718], [4.488, 6.11, 16.319], [8.44, 9.782, 15.014], [4.835, 0.294, 16.88], [8.042, 9.432, 16.715], [7.312, 4.229, 10.848], [7.606, 0.789, 14.632], [9.068, 3.202, 15.409], [4.006, 9.302, 16.156], [2.271, 9.368, 15.523], [4.908, 10.005, 14.547], [3.988, 4.743, 17.558], [0.906, 1.054, 16.279], [5.123, 7.87, 16.23], [5.627, 4.698, 13.787]]}, "run_times": ["melt and quench of 2 cells with the learned potential PET-MAD, 64 runs (163 atoms): 2,420 to 5,878 s each on 4 vCPUs (AMD EPYC, Intel Xeon).", "r²SCAN relaxation, 127 runs (163 atoms): 106 to 1,000 s each on 16 vCPUs (AMD EPYC, Intel Xeon).", "HSE06 single point, 4 runs (163 atoms): 404 to 1,352 s each on 16 vCPUs (AMD EPYC, Intel Xeon)."]}